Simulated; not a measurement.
{"formula": "Ba2PdH4", "space_group": "Pnma", "property": "relaxed structure and formation energy", "method": {"name": "r²SCAN", "program": "dft", "known_error": "On compounds other than oxides and halides in our tests, it missed measured formation enthalpies by 0.06 eV per atom and volumes by 1.6% on average. Its competing phases and elements may have used any of our builds. Put on one zero, their energies agreed within 0.13 meV per atom in nine of ten, but about one magnetic run in fifty ended in another state."}, "notes": ["A learned potential took the relaxation's first steps, and DFT finished it. No distortion of lower symmetry was looked for, except any that an order of spins or orbitals brings, so the crystal may be unstable against one.", "The hull is built from a list of measured and predicted phases of these elements, in the same method. Most of those were relaxed by a learned potential and then loosely by DFT, which in a few left the potential's cell as it was.", "In our tests the cohesive energies of 22 transition metals missed by 0.4 eV per atom on average, and a compound carries its elements' errors in proportion.", "The formation energy leaves out zero-point energy, which matters with so much hydrogen.", "A label such as Ba1 counts that element's sites, in the structure's order.", "The formation energy is relative to bcc Ba, fcc Pd (ferromagnetic in r²SCAN, unlike the real metal; the moments lower that metal by about 10 meV per Pd atom) and H₂ molecules.", "Our list of phases has no other structure of this formula, so none was compared.", "The gap in r²SCAN is typically 20 to 30% too narrow, by our tests."], "structure": {"cell": {"a": 8.052, "b": 5.775, "c": 10.183}, "sites": [["Ba", "4c", 0.0131, 0.25, 0.1668], ["Ba", "4c", 0.3539, 0.25, 0.9034], ["Pd", "4c", 0.259, 0.25, 0.5804], ["H", "4c", 0.1715, 0.25, 0.4196], ["H", "4c", 0.4764, 0.25, 0.6112], ["H", "8d", 0.1787, 0.5048, 0.6561]], "relaxed_in": "r²SCAN", "before_relaxation": {"source": "a calculated one from the Materials Project", "space_group": "Pnma", "cell": {"a": 8.143, "b": 5.813, "c": 10.285}, "sites": [["Ba", "4c", 0.0109, 0.25, 0.1673], ["Ba", "4c", 0.3533, 0.25, 0.9054], ["Pd", "4c", 0.2584, 0.25, 0.5825], ["H", "4c", 0.1746, 0.25, 0.4204], ["H", "4c", 0.476, 0.25, 0.6077], ["H", "8d", 0.1793, 0.506, 0.6555]]}}, "values": {"formation_energy_eV_per_atom": -0.63, "energy_above_hull_meV_per_atom": 0, "cohesive_energy_eV_per_atom": 3.13, "band_gap_eV": 1.87, "gap_is_direct": false, "least_direct_gap_eV": 1.94, "density_g_per_cm3": 5.4, "volume_Å3_per_atom": 16.91, "magnetic_order": "none", "dimensions_of_bonding": 3, "is_polar": false, "nearest_neighbours_Å": {"Pd–H": 1.78, "Ba–H": 2.76}, "neighbours": {"Ba1": "9 H at 2.76 to 2.94 Å", "Ba2": "11 H at 2.90 to 3.24 Å", "Pd": "4 H at 1.78 Å [PdH₄ tetrahedron, angles 105 to 123°]", "H1": "1 Pd at 1.78 Å and 5 Ba at 2.87 to 3.13 Å", "H2": "1 Pd at 1.78 Å and 5 Ba at 2.85 to 3.13 Å", "H3": "1 Pd at 1.78 Å and 5 Ba at 2.76 to 3.24 Å"}, "shortest_distances_of_other_pairs_Å": {"Ba–Pd": 3.24, "Ba–Ba": 3.84}, "lowest_mixture_of_other_formulas": [{"formula": "BaH2", "space_group": "Pnma", "share_of_atoms": 0.429, "formation_energy_eV_per_atom": -0.637, "structure_is_from": "the Materials Project"}, {"formula": "Ba2PdH6", "space_group": "Cmce", "share_of_atoms": 0.429, "formation_energy_eV_per_atom": -0.575, "structure_is_by_analogy": true}, {"formula": "BaPd2", "space_group": "Fd-3m", "share_of_atoms": 0.143, "formation_energy_eV_per_atom": -0.648, "structure_is_from": "the Materials Project"}], "energy_above_that_mixture_meV_per_atom": -18}, "notes_on_the_results": {"notes": ["Through its 9 H, Ba1 shares faces with 8 Ba, edges with 2 Ba and 3 Pd, and corners with 6 Ba and 3 Pd. Through its 11 H, Ba2 shares faces with 10 Ba and 2 Pd, edges with 2 Pd, and corners with 10 Ba and 1 Pd. Through its 4 H, Pd shares faces with 2 Ba, edges with 5 Ba, and corners with 4 Ba.", "The relaxed crystal is itself among the listed phases, one from the Materials Project, and the Materials Project or the COD lists a sample in its space group.", "No moments survive from a start with parallel spins.", "The band gap is indirect, from a point near k = (0, 0.13, 0.5) to the zone-boundary point k = (0, 0.5, 0.5). The least direct gap lies at a point near k = (0, 0.25, 0.48). Here k is in the reciprocal axes of the conventional cell."]}, "run_times": {"relaxation_and_ground_state": ["r²SCAN single point (28 atoms, 24 k-points, spin-polarised): 23 s on 4 vCPUs (AMD EPYC).", "r²SCAN single point (28 atoms, 90 k-points): 9 s on 16 vCPUs (AMD EPYC).", "r²SCAN relaxation (28 atoms, 24 k-points, 6 steps): 13 s on 16 vCPUs (AMD EPYC).", "r²SCAN single point with band energies, 3 runs (28 atoms, 24 k-points): from 10 s (bands at 28 k-points) to 15 s (bands at 58 k-points) on 16 vCPUs (AMD EPYC), summing to 37 s.", "r²SCAN single point with band energies (28 atoms, 24 k-points, bands at 10 k-points): 32 s on 4 vCPUs (Intel Xeon).", "Together these used 19 vCPU-minutes."]}}